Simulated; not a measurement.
{"formula": "CaSiP2", "space_group": "I-42d", "property": "spin–orbit splittings at the band edges", "method": {"name": "r²SCAN with spin–orbit coupling", "program": "dft", "known_error": "In our tests on 11 semiconductors with no atom heavier than tellurium, r²SCAN's split-off energies were typically 5% under the measured ones (in Carrier and Wei, arXiv:cond-mat/0403409), while its gaps are usually too narrow, and its spin splittings have had only one test against measurement (Sakano et al., arXiv:1205.3005)."}, "notes": ["The bands, and so the gap, were made self-consistent with spin–orbit coupling, with no atom moved.", "Coordinates of k are in the reciprocal axes of the conventional cell.", "The remaining notes are on the crystal's structure and ground state.", "The gap in r²SCAN is typically 20 to 30% too narrow, by our tests."], "caution": "The crystal's structure or ground state is in some doubt; see the notes after the results.", "structure": {"cell": {"a": 6.594, "c": 7.969}, "sites": [["Ca", "4a", 0, 0, 0], ["Si", "4b", 0, 0, 0.5], ["P", "8d", 0.3278, 0.25, 0.125]], "relaxed_in": "r²SCAN", "starting_structure": "a calculated one from the Alexandria database"}, "values": {"r²SCAN_gap_without_the_coupling_eV": 1.64, "r²SCAN_gap_with_the_coupling_eV": 1.64, "valence_top_at": "Γ", "conduction_bottom_at": "near k = (0.67, 0, 0)", "valence_spin_splitting_meV": 0, "valence_spin_splitting_coefficient_α_eV_Å": "under 0.05", "conduction_spin_splitting_meV": 3}, "ground_state": {"method": "r²SCAN", "program": "dft", "energy_above_hull_meV_per_atom": 27, "magnetic_order": "none"}, "notes_on_the_results": {"notes": ["Without the coupling, neither edge is a threefold level that lies clear of the other bands, so no split-off energy is given.", "Spins at the valence edge: the band's two branches lie within 1 meV of each other. Near Γ they have no splitting that is linear in k, or one with a coefficient under 0.05 eV Å. The fit gives about 0.019, which is too small to be resolved here.", "Spins at the conduction edge: the band's two branches lie 2.5 meV apart. The edge is a valley away from the k-points at which time reversal makes them meet, so it has no linear coefficient.", "The remaining notes are on the crystal's structure and ground state.", "Another structure of this formula, one from the Materials Project in space group P4_12_12, lies 13 meV per atom below the crystal."]}, "run_times": {"this_property": ["r²SCAN+SOC single point with band energies (8 atoms, 75 k-points, with a search for the band edges over many further k-points): 13 s on 16 vCPUs (AMD EPYC)."]}}